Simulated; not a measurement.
{"formula": "AgSbO3", "space_group": "Fd-3m", "property": "band gap under pressure", "method": {"name": "r²SCAN, from cells of slightly less and more volume with the shape and atoms relaxed, at 0 K", "program": "dft", "known_error": "In our tests of r²SCAN on nine mostly stiff crystals without moments, the gap's dE/d ln V was on average 1.0 eV from the measured one and its dE/dP 7 meV per GPa, though a soft crystal's error per GPa can be many times that."}, "notes": ["The slopes leave out spin–orbit coupling, which can change them.", "The remaining notes are on the crystal's structure and ground state.", "r²SCAN puts Cu's and Ag's filled d levels too high, so such a compound's gap is typically 0.8 to 1.5 eV too narrow, and can close.", "With spin–orbit coupling a gap in r²SCAN is usually too narrow, so it needn't be nearer the real one than the gap without."], "values": {"gap_slope_with_pressure_meV_per_GPa": 34.1, "gap_slope_with_log_volume_eV": -5.08, "least_direct_gap_slope_with_log_volume_eV": -4.99, "hydrostatic_bulk_modulus_GPa": 149}, "structure": {"origin_choice": 2, "cell": {"a": 10.285}, "sites": [["Ag", "16c", 0, 0, 0], ["Sb", "16d", 0.5, 0.5, 0.5], ["O", "48f", 0.4257, 0.125, 0.125]], "relaxed_in": "r²SCAN", "starting_structure": "a measured one from the Crystallography Open Database"}, "ground_state": {"method": "r²SCAN", "program": "dft", "energy_above_hull_meV_per_atom": 0, "band_gap_eV": 0.95, "band_gap_with_spin_orbit_eV": 0.82, "magnetic_order": "none"}, "notes_on_the_results": {"notes": ["With 2% less and more volume (steps of 0.02 in ln V), and the shape and atoms relaxed, the pressure changes by +3.11 and −2.84 GPa, which is a bulk modulus of 149 GPa.", "The r²SCAN gap changes by +97 meV when squeezed and by −106 meV when stretched, so dE/d ln V is −5.08 eV and dE/dP is 34.1 meV per GPa.", "The least direct gap changes by +97 meV when squeezed and by −102 meV when stretched, so its dE/d ln V is −4.99 eV and its dE/dP is 33.5 meV per GPa."]}, "run_times": {"this_property": ["r²SCAN relaxation in a fixed cell, 3 runs (20 atoms, 5×5×5 k-mesh): from 9 s to 12 s (both of those: 3 steps) on 16 vCPUs (AMD EPYC), summing to 31 s.", "r²SCAN single point with band energies, 3 runs (20 atoms): from 9 s (4×4×4 k-mesh, bands at 8 k-points) to 14 s (5×5×5 k-mesh, bands at 9 k-points) on 4 vCPUs (AMD EPYC), summing to 33 s.", "Together these used 10 vCPU-minutes."]}}